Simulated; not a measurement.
{"formula": "Cu2HgSnTe2S2", "space_group": "C2", "property": "surface energy and work function", "of": {"face": "(0 0 1)", "terminations": ["half a plane of Hg, with Te at 0.59 Å beneath it as cut", "half a plane of Hg, with Te at 0.59 Å beneath it as cut"]}, "method": {"name": "r²SCAN+rVV10 on a slab", "program": "dft", "known_error": "In our r²SCAN tests, work functions were 0.2 eV too low on average and up to 0.7 (37 faces of 16 crystals), and five elements' mean surface energies within 21% of measurement; compounds' are untested."}, "notes": ["The surface stress is rough: in our test on one face of a metal, it went from 0.8 to 1.9 N/m with the mesh and the thickness.", "The cut leaves half of one plane on each side, and a face that ends in a whole plane can have very different values.", "The cut breaks 5.3 Cu–Te (2.61 Å), 2.6 Hg–S (2.61 Å) and 2.6 Hg–Te (2.79 Å) bonds per nm², for the two new faces together.", "The slab's two sides end in the same planes, but their atoms may lie differently, so its energy and stress are their means, and any pair of numbers has one for each.", "The slab is bare and stoichiometric. A learned potential (PET-OMat) chose its cut and starting positions, from which r²SCAN+rVV10 relaxed it, with its middle held. A reconstruction may have been missed, and no other thickness was tried.", "The values leave out spin–orbit coupling.", "The remaining notes are on the crystal's structure and ground state.", "r²SCAN+rVV10 puts Cu's and Ag's filled d levels too high, so such a compound's gap is typically 0.6 to 1.1 eV too narrow, and can close."], "caution": "Some of these results are doubtful; see the notes after them.", "values": {"mean_surface_energy_J_per_m2": 0.48, "work_function_eV": null, "mean_tensile_surface_stress_averaged_over_directions_N_per_m": 0.5, "outer_atoms_move_out_from_slab_middle_A": [{"Hg": -1.11}, {"Hg": -1.06}]}, "structure": {"cell": {"a": 12.928, "b": 5.87, "c": 5.886, "beta": 116}, "sites": [["Cu", "4c", 0.2498, 0, 0.3033], ["Hg", "2a", 0, 0.4863, 0], ["Sn", "2b", 0, 0.0386, 0.5], ["Te", "4c", 0.1473, 0.763, 0.8891], ["S", "4c", 0.1383, 0.251, 0.3928]], "relaxed_in": "r²SCAN+rVV10", "starting_structure": "a calculated one from the Open Quantum Materials Database", "slab": {"atoms": 48, "thickness_A": 15.9, "surface_cell": {"a": 7.1, "b": 10.92, "gamma": 78.1}}}, "ground_state": {"method": "r²SCAN+rVV10", "program": "dft", "energy_above_hull_meV_per_atom": 53, "magnetic_order": "none"}, "notes_on_the_results": {"notes": ["The crystal has next to no gap, but the slab has one of 0.33 eV, and its Fermi level is taken at the middle of that. So its levels are unreliable, and aren't given as values.", "Relaxing moves Hg atoms by up to 1.2 Å, so the values are of a face that has rearranged, and may no longer end as it was cut.", "Another cut of this face gives 0.5 J/m², as the mean of its two sides.", "Another cut of this face gives 0.49 J/m².", "Another cut of this face gives 0.59 J/m², as the mean of its two sides."]}, "run_times": {"this_property": ["The learned potential PET-OMat, first guess at the structure, which DFT may not use (8 atoms): 9 s on 4 vCPUs (AMD EPYC).", "The learned potential PET-OMat, screening and relaxations of candidate slabs, 3 runs (at most 112 atoms): from 65 s (1 face) to 5.8 min (14 faces) on 16 vCPUs (AMD EPYC), summing to 8.6 min.", "r²SCAN+rVV10 relaxation in a fixed cell, 2 runs (cell with vacuum): 6 s (24 atoms, 49 k-points, 5 steps) and 15 s (48 atoms, 21 k-points, 13 steps) on one H100 GPU.", "r²SCAN+rVV10 single point, 2 runs: 2.3 min (8 atoms, 1,200 k-points) and 5.4 min (24 atoms, 100 k-points, cell with vacuum) on 4 vCPUs.", "r²SCAN+rVV10 single point, 2 runs: 76 s (16 atoms, 650 k-points) and 3.7 min (48 atoms, 50 k-points, cell with vacuum) on 16 vCPUs.", "r²SCAN+rVV10 single point with band energies (24 atoms, 100 k-points, bands at 28 k-points, cell with vacuum): 6 s on one H100 GPU.", "r²SCAN+rVV10 relaxation in a fixed cell, 5 runs (cell with vacuum): from 81 s (24 atoms, 42 k-points, 9 steps) to 2.7 min (48 atoms, 24 k-points, 6 steps) on 16 vCPUs, summing to 11 min.", "r²SCAN+rVV10 single point, 9 runs: from 45 s (8 atoms, 1,040 k-points) to 4.6 min (48 atoms, 40 k-points, cell with vacuum) on 16 vCPUs, summing to 17 min.", "r²SCAN+rVV10 single point with band energies, 3 runs (48 atoms, cell with vacuum): from 2.0 min (50 k-points, bands at 18 k-points) to 4.0 min (40 k-points, bands at 17 k-points) on 16 vCPUs, summing to 8.6 min.", "Together these used 14 vCPU-hours and 27 s of an H100.", "These runs were for 7 cuts of its faces together."]}}